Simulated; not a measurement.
{"formula": "Ba2ZnSb2", "space_group": "Ibam", "property": "a calculation that gave no result", "of": {"calculation": "the study of a defect in DD-RSH-CAM", "settings": {"put": "La", "on": "Ba"}}, "method": {"name": "the study of a defect in DD-RSH-CAM, for the crystal as relaxed in r²SCAN+rVV10", "program": "VASP 6.6.1"}, "notes": ["The remaining notes are on the crystal's structure and ground state.", "Without spin–orbit coupling, a narrow gap in r²SCAN+rVV10 of a compound of Sb, Te, Hg or Tl can be too wide as well as too narrow.", "With spin–orbit coupling a gap in r²SCAN+rVV10 is usually too narrow, so it needn't be nearer the real one than the gap without."], "structure": {"cell": {"a": 7.197, "b": 14.161, "c": 6.966}, "sites": [["Ba", "8j", 0.2038, 0.3632, 0], ["Zn", "4a", 0, 0, 0.25], ["Sb", "8j", 0.2054, 0.1104, 0]], "relaxed_in": "r²SCAN+rVV10", "starting_structure": "a measured one from the Crystallography Open Database"}, "ground_state": {"method": "r²SCAN+rVV10", "program": "our DFT code", "energy_above_hull_meV_per_atom": 0, "magnetic_order": "none"}, "notes_on_the_results": {"notes": ["Not enough of the hybrid's runs finished soundly to give an energy."]}, "run_times": {"this_calculation": ["Our DFT code, r²SCAN DFPT permittivity and Born charges with their ground state (10 atoms, 128 k-points, further k-points of its own for the field's response): 93 s on 16 vCPUs (AMD EPYC).", "Our DFT code, RPA@r²SCAN dielectric matrix at one q-point with its ground state (10 atoms, 4 k-points, 1,481 empty bands, 150 eV screening cutoff): 42 s on 16 vCPUs (AMD EPYC).", "Our DFT code, DD-RSH-CAM single point (10 atoms, 48 k-points): 2.7 min on 16 vCPUs (AMD EPYC).", "Our DFT code, DD-RSH-CAM's screened stand-in single point with band energies (10 atoms, 48 k-points, bands at 2 k-points): 3.1 min on 16 vCPUs (AMD EPYC).", "Our DFT code, r²SCAN single point, 2 runs (10 atoms): 12 s (32 k-points) and 15 s (128 k-points) on 4 vCPUs (AMD EPYC).", "Our DFT code, r²SCAN single point with band energies (10 atoms, 72 k-points, bands at 80 k-points): 10 s on 16 vCPUs (AMD EPYC).", "Our DFT code, r²SCAN single point with band energies, 2 runs (10 atoms): 9 s (48 k-points, bands at 4 k-points) and 18 s (72 k-points, bands at 22 k-points) on 4 vCPUs.", "Our DFT code, HSE06 single point with band energies (10 atoms, 48 k-points, bands at 2 k-points): 3.6 min on 16 vCPUs (AMD EPYC).", "Our DFT code, r²SCAN DFPT Γ-point phonons, permittivity and Born charges with their ground state (10 atoms, 128 k-points, further k-points of its own for the field's response): 8.3 min on 4 vCPUs (Intel Xeon 6975P-C).", "pydefect, finite-size charge corrections, 12 runs: 2 to 3 s each on 4 vCPUs (AMD EPYC), summing to 34 s."]}}